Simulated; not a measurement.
{"formula": "Sr2ScAg3Sb4", "space_group": "P-4m2", "property": "orbital make-up of the electronic states", "method": {"name": "r²SCAN+rVV10, with Löwdin's projections of the states", "program": "our DFT code", "known_error": "In our tests on 61 crystals, our DFT code and VASP agreed within 0.05 eV on a centre and 1 point on a share nine times in ten, but another choice of orbitals often changes a share by 10 to 60% of itself, and typically moves a centre by 0.1 eV, or by 0.3 for an early metal's d and 0.7 for a metal's p."}, "notes": ["Our DFT code projects the states on free atoms' orbitals, made orthogonal by Löwdin's method, and our own script averages over energy, so counts and shares are approximate.", "A shell's centre is the mean energy of the middle 80% of its filled states, over all its element's atoms, and its marks are the means around their 10% and 90% points. Its count includes its share of the bonds, so a formally empty shell has one too.", "Energies are from the Fermi level, and states are counted down to −12 eV, or −17 for Sc 3d, Sb 5s and Sb 5p. A shell may have gaps between its marks, so its centre is a mean and needn't be a level. Weight in a distant band can pull a mark far out, and the centre too.", "Densities of states are of both spins, and are converged to about 5%, except beside narrow peaks and in dips. Those at the Fermi level are averaged over about 0.1 eV, so beside a steep edge they take in its tail.", "The rest of the states lies in shells that aren't named, such as most elements' outer s, or in no orbital, as between the atoms. Most metals' empty p shells aren't projected on, so their neighbours' counts and shares take in part of that weight.", "The empty d shell of Sr is projected on for the shares, and not for the counts.", "The d shells of Sr and Sc are wide enough to take in part of the neighbours' states, so their weight in the filled states and at the Fermi level can be too high.", "These states are calculated without spin–orbit coupling, which would split Sb 5p."], "structure": {"cell": {"a": 4.776, "c": 11.686}, "sites": [["Sr", "2g", 0, 0.5, 0.2735], ["Sc", "1a", 0, 0, 0], ["Ag", "1b", 0.5, 0.5, 0], ["Ag", "2g", 0, 0.5, 0.6314], ["Sb", "1c", 0.5, 0.5, 0.5], ["Sb", "1d", 0, 0, 0.5], ["Sb", "2g", 0, 0.5, 0.8622]], "relaxed_in": "r²SCAN+rVV10", "starting_structure": "a calculated one from the Alexandria database"}, "values": {"filled_shells": {"Sc 3d": {"electrons_per_atom": 1.9, "centre_eV": -2.16, "lower_mark_eV": -6.0, "upper_mark_eV": -0.1}, "Ag 4d": {"electrons_per_atom": 9.8, "centre_eV": -5.66, "lower_mark_eV": -6.3, "upper_mark_eV": -4.4}, "Sb 5s": {"electrons_per_atom": 1.7, "centre_eV": -9.97, "lower_mark_eV": -11.2, "upper_mark_eV": -4.8}, "Sb 5p": {"electrons_per_atom": 4.1, "centre_eV": -3.35, "lower_mark_eV": -6.1, "upper_mark_eV": -1.4}}, "states_at_the_fermi_level_per_eV_per_atom": 0.41, "mean_states_per_eV_per_atom_in_ranges_from_the_fermi_level": {"−1.5 to 0 eV": 0.2, "−0.3 to 0 eV": 0.32, "0 to 0.3 eV": 0.52, "0 to 1.5 eV": 0.64}, "shares_at_the_fermi_level_percent": {"Sc 3d": 42, "Sb 5p": 18, "Sr 4d": 17, "Sb 5s": 3, "Ag 4d": 3, "the rest": 18}, "states_at_the_fermi_level_per_eV_per_atom_of_its_element": {"Sr 4d": 0.36, "Sc 3d": 1.71, "Ag 4d": 0.035, "Sb 5s": 0.029, "Sb 5p": 0.18}}, "ground_state": {"method": "r²SCAN+rVV10", "program": "our DFT code", "energy_above_hull_meV_per_atom": 133, "magnetic_order": "none"}, "notes_on_the_results": {"notes": ["Within 1.5 eV of the Fermi level the density of states, per eV and atom and averaged over about 0.1 eV, is highest (1.06) at +1.20 eV. Within 1.5 eV of the Fermi level it is lowest (0.093) at −1.20 eV."]}, "run_times": {"this_property": ["Our DFT code, r²SCAN+rVV10 single point with density of states, 2 runs (10 atoms, 192 k-points, 1,176-point k-mesh for the density of states): 26 to 70 s each on 16 vCPUs.", "Of these, the runs added for the analysis of the shells (methods run: r²SCAN+rVV10) used 6.9 vCPU-minutes.", "Of these, the runs added for the analysis of the Fermi level (methods run: r²SCAN+rVV10) used 19 vCPU-minutes.", "A calculation may also rest on runs that weren't added for it."]}}